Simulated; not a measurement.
{"material": "amorphous Ta₉₄Al₆ oxide", "nominal_atomic_percent": {"Al": 1.74, "O": 70.93, "Ta": 27.33}, "how_its_cells_were_made": "The learned potential PET-MAD-S 1.6 cooled 6 melts of about 102 atoms (starting temperature 4100 to 4500 K) at 90 to 98 K/ps, with its pressure corrected to DFT's, to 45% of their starting temperature, and then to 300 K in a few ps. VASP, in r²SCAN+rVV10 without spin, then relaxed each glass's atoms and volume at 0 K. Springs kept the hot anions from pairing. So fast a quench leaves more disorder than a real glass has, and the composition may really crystallise or unmix.", "cell": "Number 6 of 6. One cell's values scatter about the glass's.", "atoms_in_the_cell": {"Al": 2, "O": 73, "Ta": 28}, "structure": {"method": "A learned potential's quench, last relaxed in r²SCAN+rVV10 by our DFT code.", "cubic_cell_side_angstrom": 11.48, "positions_angstrom": {"Al": [[1.71, 3.07, 4.96], [2.44, 0.55, 8.89]], "O": [[3.89, 8.87, 8.66], [4.61, 1.64, 4.91], [8.94, 5.78, 11.22], [8.5, 2.14, 8.02], [7.03, 4.15, 10.23], [2.53, 3.96, 6.23], [0.67, 2.32, 0.63], [7.22, 4.42, 7.9], [0.77, 9.44, 10.69], [2.03, 2.09, 9.68], [9.89, 3.8, 1.5], [6.83, 4.09, 4.44], [4.72, 6.06, 1.72], [4.02, 3.81, 11.13], [8.61, 7.55, 1.85], [3.3, 1.61, 0.85], [8.94, 3.95, 6.08], [6.19, 1.72, 7.26], [8.44, 11.02, 3.73], [8.52, 10.96, 6.83], [5.38, 11.26, 0.39], [8.12, 10.47, 0.78], [6.2, 1.21, 2.64], [5.57, 5.92, 10.79], [9.74, 4.96, 8.83], [11.35, 6.68, 10.53], [1.38, 9.01, 6.15], [6.33, 2.38, 0.18], [5.28, 3.91, 6.4], [1.68, 10.62, 1.39], [9.4, 2.47, 3.7], [1.53, 8.4, 8.51], [6.74, 9.32, 2.68], [7.68, 8.86, 5.14], [10.89, 0.72, 2.32], [1.95, 7.23, 2.02], [2.9, 10.98, 10.31], [9.52, 2.7, 10.64], [6.38, 6.91, 3.93], [3.67, 0.98, 7.74], [4.7, 8.26, 5.84], [7.47, 1.68, 5.23], [4.26, 8.52, 3.11], [3.3, 10.54, 6.1], [3.84, 0.05, 2.7], [10.11, 8.44, 6.17], [2.63, 2.73, 3.49], [10.58, 7.54, 8.27], [7.67, 6.96, 8.94], [10.99, 6.23, 1.62], [5.01, 3.56, 2.24], [9.21, 5.5, 3.59], [9.26, 8.55, 10.51], [2.72, 6.73, 6.64], [8.46, 1.44, 1.48], [10.17, 9.48, 3.6], [10.53, 9.52, 1.22], [10.46, 10.19, 8.81], [4.85, 5.91, 7.92], [10.36, 0.36, 11.17], [1.21, 10.66, 4.05], [5.93, 10.83, 7.65], [7.48, 0.35, 9.93], [1.35, 11.05, 7.91], [4.27, 5.36, 4.44], [0.24, 3.98, 4.66], [5.62, 10.64, 4.98], [1.41, 1.5, 5.65], [10.98, 10.75, 6.14], [1.59, 4.66, 0.17], [2.59, 7.28, 11.03], [3.79, 9.2, 0.4], [7.12, 4.98, 1.7]], "Ta": [[2.31, 2.88, 11.29], [8.56, 9.35, 2.24], [3.7, 7.64, 1.62], [4.25, 1.91, 3.08], [11.39, 9.1, 7.56], [4.8, 0.36, 6.4], [5.72, 4.22, 0.38], [5.87, 5.29, 3.33], [0.98, 6.36, 0.46], [7.44, 0.42, 8.02], [7.04, 3.31, 6.26], [9.89, 4.05, 4.51], [1.38, 11.17, 5.9], [2.56, 8.96, 10.07], [7.88, 1.27, 3.46], [9.54, 6.86, 9.67], [8.64, 3.58, 9.26], [3.49, 11.12, 0.89], [3.86, 5.19, 6.27], [9.26, 9.85, 5.39], [7.02, 0.62, 0.3], [10.47, 10.03, 10.74], [9.16, 5.65, 1.6], [0.15, 10.56, 2.51], [5.87, 8.89, 4.39], [10.29, 2.05, 0.83], [3.13, 8.53, 6.9], [6.3, 5.73, 9.06]]}}, "density": {"method": "The volume that VASP's r²SCAN+rVV10 gave after the learned potential's quench.", "known_error": "It was 4% from the measured density (root mean square) in 45 oxide glasses and dense films.", "g_per_cm3": 6.9}, "thermal_conductivity": {"method": "Calculated by the harmonic theory of Allen and Feldman, in r²SCAN+rVV10 without spin, by our plane-wave PAW DFT code. That relaxed the cell's atoms again at its volume, to 0.003 eV/Å, and found its force constants by perturbation theory, at 500 eV and Γ. They were interpolated to 4×4×4 wavevectors, with the long-ranged forces of the Born charges. A mode's diffusivity sums its couplings to the others by the heat flux, and we gave that sum's delta function a Gaussian's standard deviation of 1.1 meV, which is four spacings of the lower half of the modes. The modes have Bose–Einstein statistics, and the structure is frozen at every temperature. Anharmonicity, the long free paths of sound waves, any electrons' heat and a film's interfaces are left out.", "known_error": "It usually reads low, and it failed its check on films. For about 55 bulk oxide glasses at room temperature, it gave a median 0.8 of the measured value, and 0.65 to 1.1 for eight in ten. About a quarter of those were measured as diffusivities, which we multiplied by our own heat capacities. For 19 oxide and nitride films the median was 0.8 too, but that range was 0.5 to 1.6, and it predicted the changes between one laboratory's films no better than assuming none. In–Zn and In–Ga–Zn oxides read 0.45 to 0.75, and no oxide of Hf or Zr could be checked. Other temperatures are nearly unchecked, and the cold values can be much lower still, as Si₃N₄'s was at 100 K.", "at_300_k_w_per_m_k": 0.677, "along_x_y_and_z_at_300_k_w_per_m_k": [0.724, 0.654, 0.653], "by_temperature_w_per_m_k": {"100 K": 0.361, "150 K": 0.48, "200 K": 0.565, "250 K": 0.629, "300 K": 0.677, "400 K": 0.742, "500 K": 0.782, "600 K": 0.807}}, "dielectric_response": {"method": "Perturbation theory in r²SCAN+rVV10 by our DFT code, on a shifted 2×2×2 mesh, with the ions' part from the harmonic modes at Γ. One soft mode can dominate that part in a cell.", "known_error": "These weren't themselves checked against measurements. In 356 oxide cells both constants were a median 2% above those of a method in VASP, whose static constant erred by about 25% against measured oxides. That one was 1.6 to 1.8 times too high for five of nine films with much La or Zr, and only 0.4 to 0.6 of the four highest measured constants, those of Nb₂O₅, SrTa₂O₆, LaLuO₃ and a bismuth borate.", "electronic_dielectric_constant": 4.03, "static_dielectric_constant": 21.4, "mean_born_charges_e": {"Al": 3.41, "O": -2.47, "Ta": 6.2}}, "run_times": ["r²SCAN+rVV10 relaxation, perturbation theory with a field and Allen–Feldman sums in our DFT code (103 atoms): 755 s on 16 vCPUs (AMD EPYC)."]}